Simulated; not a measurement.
{"formula": "CaMgTi2O6", "space_group": "C2/c", "property": "effective masses", "method": {"name": "r²SCAN without spin–orbit coupling or phonons, as the bare bands' conductivity masses, averaged over each edge's carriers at 300 K", "program": "The DFT code and BoltzTraP2 26.3.1"}, "notes": ["A carrier's mass is the harmonic mean over directions.", "The distance to the next band is the least at one k-point, among the states within 0.1 eV of the edge.", "Coordinates of k are in the reciprocal axes of the conventional cell.", "The remaining notes are on the crystal's structure and ground state.", "In a wide-gap oxide of Ti, V, Nb, Ta, Mo or W, the gap in r²SCAN is typically 0 to 15% below the measured edge of absorption, by our tests."], "caution": "Some of these results are doubtful; see the notes after them.", "structure": {"cell": {"a": 10.336, "b": 8.922, "c": 5.662, "beta": 106.51}, "sites": [["Ca", "4e", 0, 0.1945, 0.25], ["Mg", "4e", 0, 0.5807, 0.25], ["Ti", "8f", 0.2135, 0.0995, 0.7732], ["O", "8f", 0.1047, 0.4009, 0.1301], ["O", "8f", 0.1356, 0.0235, 0.0054], ["O", "8f", 0.1399, 0.2727, 0.668]], "relaxed_in": "r²SCAN", "starting_structure": "a calculated one from the Open Quantum Materials Database"}, "values": {"electron_mass_mₑ": 16, "electron_masses_by_direction_mₑ": {"at 7° from c": 8.7, "at 7° from the normal to the bc plane": 24, "along b": 27}, "electron_density_of_states_mass_mₑ": 19, "effective_density_of_conduction_states_at_300_K_per_cm3": 2e+21, "conduction_bottom_at": "near k = (0.76, 0.02, −0.16)", "distance_to_the_next_conduction_band_eV": 0.0, "hole_mass_mₑ": 4.2, "hole_masses_by_direction_mₑ": {"at 22° from [10−1]": 2.7, "at 12° from [101]": 5.1, "along b": 6.5}, "hole_density_of_states_mass_mₑ": 6.8, "effective_density_of_valence_states_at_300_K_per_cm3": 4.5e+20, "valence_top_at": "Γ", "distance_to_the_next_valence_band_eV": 0.0}, "ground_state": {"method": "r²SCAN", "program": "dft", "energy_above_hull_meV_per_atom": 71, "magnetic_order": "none"}, "notes_on_the_results": {"notes": ["The remaining notes are on the crystal's structure and ground state.", "Started from a learned potential's guess instead, DFT relaxes the crystal into another form, with space group C2/c and 12.27 Å³ per atom, which is 8 meV per atom lower, and which the energy above the hull doesn't count."], "on_the_method": {"known_error": "We have no test on bands as narrow as its electrons' and holes', whose masses depend strongly on the functional, and whose real carriers often hop as small polarons."}}, "run_times": {"this_property": ["r²SCAN single point with band energies, 5 runs (20 atoms, 36 k-points): from 16 s (bands at 66 k-points) to 27 s (bands at 320 k-points) on 16 vCPUs (Intel Xeon), summing to 94 s.", "r²SCAN single point with band energies (20 atoms, 36 k-points, bands at 2 k-points): 7 s on 4 vCPUs (Intel Xeon).", "BoltzTraP2, band interpolation and Boltzmann transport (20 atoms, 12 bands, 559 irreducible k-points): 9 s on 4 vCPUs (Intel Xeon).", "Together these used 26 vCPU-minutes."]}}